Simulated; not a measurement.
{"formula": "Bi3(TeO6)(BO3)", "space_group": "P6_3", "property": "point defect", "of": {"defect": "Te vacancy"}, "method": {"name": "r²SCAN supercell at one k-point, searched from several starting structures in PBEsol, corrected for its size, and set against HSE06's band edges", "program": "VASP 6.6.1, with our DFT code for the band edges and the permittivity, and pydefect 0.10.1 for the correction", "known_error": "This sort of defect wasn't checked systematically, but donors' levels deeper than 0.1 eV were 0.4 eV from measured ones on average, and anion vacancies' 0.6 eV; formation energies were 0.5 eV off for Schottky and Frenkel pairs, nearly all in halides, and a like calculation of neutral oxygen vacancies was 0.8 eV off."}, "notes": ["Charges from +4 to −6 were calculated, in a supercell of 84 atoms whose images lie 10.6 Å apart. There, at one mean-value k-point, away from Γ, VASP relaxed 90 defect structures with PBEsol, and then, with r²SCAN, the best at each charge that the defect held. A relaxation stops, often at its first step in the second functional, once it is predicted to gain under 4 meV more in the first or 8 meV in the second, and that gain is counted. One that runs out of steps may have up to 50 meV left. The size correction (after Kumagai and Oba) uses a static permittivity of 18 to 44 by axis.", "The remaining notes are on the crystal's structure and ground state.", "With spin–orbit coupling a gap in r²SCAN is usually too narrow, so it needn't be nearer the real one than the gap without."], "caution": "Some of these results are doubtful; see the notes after them.", "values": {"host_band_gap_eV": 4.03, "stable_charges": null, "transition_levels": [{"charges": "+4/+3", "above_valence_band_eV": 0.85, "below_conduction_band_eV": 3.17}, {"charges": "+3/+2", "above_valence_band_eV": null, "below_conduction_band_eV": null}, {"charges": "+2/0", "above_valence_band_eV": null, "below_conduction_band_eV": null}, {"charges": "0/-1", "above_valence_band_eV": null, "below_conduction_band_eV": null}, {"charges": "-1/-2", "above_valence_band_eV": 1.56, "below_conduction_band_eV": 2.47}, {"charges": "-2/-4", "above_valence_band_eV": 1.8, "below_conduction_band_eV": 2.23}, {"charges": "-4/-6", "above_valence_band_eV": 1.93, "below_conduction_band_eV": 2.1}], "formation_energy_with_fermi_level_at_valence_band_top_eV": {"+4": 3.38, "+3": 4.24, "+2": null, "+1": 6.12, "0": null, "-1": 7.81, "-2": 9.37, "-3": 11.21, "-4": 12.98, "-6": 16.83}, "formation_energy_with_fermi_level_in_mid_gap_eV": 4.74, "growth_for_these_energies": {"favours_the_defect": "most", "chemical_potentials_from_elements_at_0_K_eV": {"Te": -2.01}, "in_equilibrium_with": ["O₂ gas at 1000 K and 1 bar", "solid Bi₂O₃ from the Materials Project", "solid Bi₄O₃(BO₃)₂ from the Materials Project"]}, "opposite_growth": {"chemical_potentials_from_elements_at_0_K_eV": {"Te": -0.1}, "in_equilibrium_with": ["solid Bi₃B₅O₁₂ from the Materials Project", "solid Bi₂O₂(TeO₃) from the Materials Project", "solid Bi₂O(TeO₃)₂ from the Materials Project"], "adds_to_formation_energy_eV": 1.9}, "unpaired_electrons": {"+4": 0, "+3": 1, "0": 0, "-1": 1, "-2": 0, "-4": 0, "-6": 0}}, "structure": {"cell": {"a": 8.798, "c": 5.87}, "sites": [["Bi", "6c", 0.0491, 0.3466, 0], ["B", "2a", 0, 0, 0.1851], ["Te", "2b", "1/3", "2/3", 0.5275], ["O", "6c", 0.079, 0.1799, 0.6798], ["O", "6c", 0.1249, 0.5842, 0.7161], ["O", "6c", 0.2141, 0.7538, 0.3395]], "relaxed_in": "r²SCAN", "starting_structure": "a measured one from the Crystallography Open Database"}, "ground_state": {"method": "r²SCAN", "program": "our DFT code", "energy_above_hull_meV_per_atom": 0, "magnetic_order": "none"}, "notes_on_the_results": {"notes": ["Aligned by the mean electrostatic potential, HSE06's valence-band top lies 0.51 eV below r²SCAN's, and its conduction-band bottom 0.21 eV above r²SCAN's, whose gap is 3.31 eV with the supercell's settings. These values leave out spin–orbit coupling, which narrows the ground state's gap by 0.45 eV. Unless it is said below, a deep level stays put while those edges move, so its depth changes by that edge's shift.", "The level (+2/0) isn't given: a further electron may well be held like the one before it, but this method can't show how deeply. Whatever that state's energy, the charges +3 and +1 cross 0.94 eV above the valence-band top and 3.09 eV below the conduction-band bottom. The charge of −1 may not be stable at all, since the state at a charge of +2 may lie lower. The level (−2/−4) takes more than one electron at once, but there the charge −3 lies 0.03 eV higher, so near that a negative U isn't shown. The level (−4/−6) takes more than one electron at once (negative U), and there the charge −5 lies 0.13 eV higher with its hole self-trapped (and its self-interaction taken out).", "At a charge of −6, one Bi atom nearby moves 1.0 Å towards the site, and then has 5 O at 2.15 to 2.60 Å, while 2 other Bi atoms move 1.0 Å towards the site. At a charge of −4, one Bi atom nearby moves 1.1 Å towards the site, and then has 5 O at 2.13 to 2.55 Å, while one other Bi atom moves 0.7 Å towards the site, and two O have formed a bond of 1.49 Å. At a charge of −2, one O atom nearby moves 1.4 Å towards the site, and then has 2 O at 1.44 Å, while 4 other O atoms move 0.7 to 1.0 Å. At a charge of −1, with one unpaired electron and 88% of the atoms' spin on three O, one O atom nearby moves 1.5 Å towards the site, and then has 2 O at 1.36 Å, while 3 other O atoms move 0.8 Å away from the site. At a charge of +3, with one unpaired electron and 94% of the atoms' spin on four O, one O atom nearby moves 3.2 Å, into the empty site, and then has 1 O at 1.46 Å, while 2 other O atoms move 2.1 to 2.4 Å, and 6 atoms have between them formed 3 O–O bonds of 1.24 to 1.46 Å.", "At a charge of 0 it or the atoms near it can rearrange, but the best such structure that was found misses being stable by 0.39 eV where it comes nearest: one O atom nearby moves 1.3 Å towards the site, and then has 2 O at 1.38 to 1.67 Å, while 4 other O atoms move 0.8 to 1.0 Å, and 4 atoms have between them formed 2 O–O bonds of 1.38 Å.", "At a charge of −2 the defect can capture an electron from the conduction-band bottom, which frees 2.19 eV. Its luminescence isn't settled, since with the atoms held the charge of −3 didn't stay on the defect, so these numbers are only for information. The atoms then rearrange, by 16.0 amu^½ Å in mass-weighted distance, and give 2.66 eV to phonons, which is more than that, so it gives off no light. Of that relaxation, 0.17 eV is the correction for the cell's size, mostly for the ions' polarisation beyond it. The motion and its forces are only those within the cell. An atom moves by 1.5 Å or more, so that distance is too long if a like site lies nearer. By the forces that set off that motion, the phonons' mean energy is 14 meV, and so the Huang–Rhys factor is 188. The two states' parabolas cross 0.02 eV up, which is the classical barrier to capture without light. Any error in HSE06's gap passes into these energies. This capture is at the level (−2/−3), 1.83 eV above the valence-band top and 2.19 eV below the conduction-band bottom. That isn't among the levels above, since the state at a charge of −3 misses being stable by 0.03 eV where it comes nearest. In that state, with one unpaired electron and 91% of the atoms' spin on two O, one O atom nearby moves 1.0 Å, and then has 3 Bi at 2.17 to 2.35 Å and 1 O at 2.60 Å, while 5 other O atoms move 0.8 to 0.9 Å, and two O have formed a bond of 1.34 Å.", "At a charge of −4 or above, the vacancy's holes can bond the anions around it in many ways. So further starting structures brought those anions together, or moved one towards the empty site. The most promising new structures, if any, were also relaxed in r²SCAN, and count where it finds them clearly lower. A still lower one isn't ruled out. At a charge of −6 the correction for the cell's size is 4.0 eV. It takes the charge as a point, and hasn't been tested here at so high a charge, so what rests on that state is less sure than usual.", "These further numbers aren't settled. A state at a charge of +2 isn't counted, since this method can't put a further, loosely held hole on the same footing as the trapped first one. If it is counted, then by r²SCAN's own states, at +4, +3, +2, +1, 0, −1, −2, −3, −4, −5 and −6, without the trapped one, (+3/−1) lies 0.89 eV above the valence-band top, and the metastable (+3/+2) lies 1.45 eV above the valence-band top.", "The closed shell at a charge of 0 came out unstable beside a stable open one, from whose structure it wasn't started. So a lower form or spin of it may have been missed, and its energy and levels aren't settled. There is only a bound on the energy at a charge of +2, so the levels on either side aren't settled.", "These numbers aren't settled, and are only for information. The charges that came out stable are +4, +3, −1, −2, −4 and −6. With the Fermi level at the valence-band top, the formation energy came out at 8.15 eV or less at a charge of +2 and 7.30 eV at 0. A bound isn't a run's energy, but that of the next charge with a weakly bound carrier added. Counted from the valence-band top, the runs put the level (+3/−1) at 0.89 eV.", "With the Fermi level at the valence-band top, the formation energy is 15.03 eV at a charge of −5. By these runs that charge is never stable.", "O₂ is taken as no richer than at 1000 K and 1 bar, and all else is at 0 K. With the Fermi level less than 1.22 eV below the conduction-band bottom its energy is below zero, so it would form until it had pushed the Fermi level back.", "The size correction reaches 4.0 eV, so the energy at a charge of −4 and −6 is less sure. Its structure at a charge of +4 isn't described here, and may differ by bonds that are broken or made. Only the nearest neighbours are listed, so longer bonds may be left out. In such a compound of Bi, HSE06's gap may be too wide as well as too narrow, and the levels' depths err with it. The edges' error also passes into the formation energies of charged states, and of those with a shallow or localised carrier.", "The remaining notes are on the crystal's structure and ground state.", "Without spin–orbit coupling, a wide gap in r²SCAN of an oxide of Bi is typically within about 10% of the measured edge of absorption."]}, "run_times": {"this_property": ["Our DFT code, HSE06 single point with band energies (28 atoms, 36 k-points, bands at 4 k-points): 3.6 min on 16 vCPUs (AMD EPYC).", "Our DFT code, r²SCAN single point with band energies (28 atoms, 80 k-points, bands at 4 k-points): 34 s on 4 vCPUs (AMD EPYC).", "Our DFT code, r²SCAN DFPT Γ-point phonons, permittivity and Born charges with their ground state (28 atoms, 36 k-points, further k-points of its own for the field's response): 1.8 min on 16 vCPUs (AMD EPYC).", "pydefect, finite-size charge corrections, 116 runs: 2 to 10 s each on 4 vCPUs, summing to 5.1 min.", "Its runs, timed or not, include those on the perfect crystal, and any on an element, but not those behind its hull of competing phases."]}}